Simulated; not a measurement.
{"material": "amorphous SiO₂/largely crystalline HfO₂ with an oxide layer of 50% Al and 50% P", "family": "dipole layers between amorphous silica and largely crystalline hafnia", "design": {"dopant": "P", "codopant": "Al", "share": 50}, "added_cations_1e14_per_cm2": {"Al": 3.63, "P": 3.63}, "method": "Learned potentials made this structure. NEP89 quenched the two films, and PET-MAD relaxed them, and then, with every mass set to 25 u, melted the middle of the stack at 5000 K, held it at 3200 K for 4.5 ps, cooled it to 1400 K in 9 ps and then to 100 K, and relaxed it. r²SCAN at 500 eV (PAW, Γ point, dipole correction) then relaxed it for up to 12 steps, towards 0.12 eV/Å. Atoms tagged 0 stayed where the potentials put them, and those tagged 2 moved as one body. The undoped stacks' and crystalline oxides' values were calculated beforehand in the DFT code, with the same PAW files. A threshold shift is the vacuum step of a blank, which is the same stack with a layer of HfO₂, less this stack's. In trials with P alone, no chain of bonds joined the silica to the hafnia in 3 of 16 cells. The shift of such a cell is that of two separate faces with the oxide between them, and not of a bonded gate stack.", "check_against_measurements": "This method missed its check: for six elements, differences between mean shifts were 0.32 V off, where 0.25 was allowed and predicting no change gives 0.44. That supports a large change's direction, and not its size. The other quantities are unchecked. Measured with Al alone, in other stacks: +40 mV for each 10¹⁴/cm² (Suarez-Segovia et al., IEEE Electron Device Letters), and +0.12 V for 0.56 nm of its oxide (Zheng et al., IEEE Transactions on Electron Devices, 2022). No measured shift was compared for P.", "limits": "There is no silicon channel, gate metal or fixed charge, and the layer was put at the interface by hand. The potentials have no explicit long-range electrostatics. PET-MAD's energies favour large dipoles more than r²SCAN's do, so it probably exaggerates differences between layers. The slab's free faces can set its gap. The melt's height is fixed by an assumed volume for each oxide, which the added thickness mostly repeats.", "note": "This is one small glass. Its step scatters from glass to glass by 0.6 to 1.2 V, depending on the layer, so only the mean of many is a prediction. A state's shares are as the DFT code divides it among the atoms, and another division would give other shares.", "zero_of_the_shifts": "The blank only adds HfO₂ to HfO₂, which should shift nothing, yet its vacuum step lies 0.26 ± 0.05 V from that of the stack with no layer, for an unknown cause. So the zero of these shifts is unsure by about that much, and those from the blank were mostly more negative than the measured ones. This layer's mean shift is negative from the blank and positive from the stack with no layer, so the calculation doesn't show which way it moves a threshold.", "threshold_shift_of_all_cells_V": {"mean": -0.025, "standard_error": 0.11, "cells": 124, "mean_from_the_stack_with_no_layer": 0.246}, "r2SCAN": {"vacuum_step_hafnia_less_silica_eV": -1.659, "slab_gap_eV": 3.86, "highest_filled_state_shares": {"O": 0.94, "Si": 0.0, "Hf": 0.01, "P": 0.01, "Al": 0.04}, "lowest_empty_state_shares": {"O": 0.39, "Si": 0.0, "Hf": 0.61, "P": 0.0, "Al": 0.0}, "threshold_shift_V": 0.605, "largest_force_left_eV_per_angstrom": 0.118, "dopants": {"Al": {"effective_coordination_number": 3.89, "oxygen_bond_angstrom": 1.765, "share_of_its_oxygens_on_Si": 0.07, "share_of_its_oxygens_on_Hf": 0.53}, "P": {"effective_coordination_number": 3.98, "oxygen_bond_angstrom": 1.541, "share_of_its_oxygens_on_Si": 0.06, "share_of_its_oxygens_on_Hf": 0.62}}, "Si_O_Si_bridges": 47, "oxygens_on_one_Si": 2, "O_O_bonds": 0}, "structure_from_the_learned_potentials": {"cell_angstrom": [10.5, 10.5, 30.0], "elements": "O Si O O O Si Si Si Si O O Si O O Si O O Si O O O Si O O O O O Si Si Si O O O O O Si O Si O Si O O O Si Si O O O Si Si O O Si O Si O O O O O O Si O O Si O O O O O O Si Hf O O Hf O Hf O Hf O O Hf O Hf O O O O O Hf Hf Hf O O Hf O O O Hf O Hf O Hf O O O O Hf Hf Hf Hf O Hf O O O Hf O O O O O Hf O Hf O O O O Hf O O O O Hf O O O O O Hf O O O P Al O O P P O Al O O O P O Al O O O Al O O O O O", "tags": "000101101000011110101101111000110100010111000001100111101000011001010111222211211122221111112221221122221111221112222112212122111112211121222211111111111111111111111111", "positions_angstrom": [[9.705, 2.914, 5.509], [5.353, 4.503, 6.92], [2.316, 9.972, 6.034], [6.159, 3.659, 10.805], [0.91, 6.389, 7.85], [9.206, 6.195, 12.018], [5.291, 10.422, 11.888], [0.956, 6.766, 6.251], [1.607, 7.104, 11.88], [6.154, 0.969, 8.116], [7.594, 1.298, 5.948], [10.492, 2.656, 8.66], [0.578, 3.699, 7.564], [7.618, 8.592, 10.465], [4.925, 2.65, 11.113], [1.599, 7.314, 10.263], [0.948, 10.375, 11.017], [9.18, 1.547, 6.286], [5.331, 10.076, 10.298], [6.654, 5.392, 6.541], [1.108, 3.689, 11.916], [2.624, 9.725, 13.369], [1.204, 1.643, 9.038], [2.678, 8.889, 20.955], [8.121, 7.272, 12.675], [5.577, 1.518, 12.081], [9.125, 4.565, 12.245], [7.882, 5.614, 7.546], [3.874, 9.891, 6.571], [2.011, 6.292, 9.036], [0.162, 6.686, 12.463], [6.392, 6.251, 10.19], [5.508, 2.968, 6.403], [2.617, 5.86, 12.18], [10.183, 0.298, 5.936], [0.75, 9.684, 6.5], [4.953, 0.424, 5.868], [7.723, 7.137, 9.803], [9.308, 1.839, 7.884], [2.43, 4.45, 11.381], [9.477, 0.299, 9.868], [3.704, 3.521, 11.689], [0.666, 5.363, 5.428], [6.073, 1.426, 6.55], [3.725, 6.947, 6.733], [9.153, 5.271, 6.702], [5.13, 4.514, 8.541], [2.235, 4.852, 9.789], [10.058, 3.384, 11.568], [10.303, 4.247, 6.243], [4.221, 5.457, 6.276], [9.913, 3.411, 9.956], [0.574, 0.162, 9.412], [9.034, 9.796, 12.354], [6.315, 4.724, 9.628], [3.804, 10.355, 8.135], [9.705, 1.859, 12.043], [2.442, 7.147, 5.797], [4.506, 8.368, 6.496], [0.769, 9.697, 8.133], [0.193, 8.203, 6.034], [7.787, 8.777, 12.078], [6.404, 9.466, 12.609], [7.91, 7.113, 8.197], [4.909, 0.551, 9.085], [2.017, 8.386, 12.734], [7.689, 4.542, 8.768], [4.361, 1.91, 9.781], [3.37, 6.848, 8.329], [3.776, 10.252, 12.393], [9.043, 6.418, 10.42], [9.88, 0.347, 11.463], [0.962, 6.458, 24.134], [0.954, 2.456, 22.566], [0.962, 4.981, 22.75], [4.46, 1.204, 24.146], [7.99, 6.053, 19.212], [0.863, 7.645, 20.44], [2.712, 5.307, 24.566], [1.093, 2.45, 20.442], [4.688, 3.56, 18.943], [1.0, 4.037, 19.082], [6.209, 3.867, 23.04], [6.212, 0.056, 24.572], [0.958, 1.201, 24.146], [7.958, 10.234, 22.752], [7.093, 8.33, 18.348], [8.275, 0.507, 19.45], [2.732, 1.077, 20.773], [1.626, 9.15, 18.777], [6.243, 4.977, 19.296], [4.369, 2.254, 20.435], [7.96, 6.457, 24.137], [4.457, 7.705, 22.558], [0.96, 10.236, 22.744], [3.286, 2.002, 16.632], [2.709, 2.498, 24.52], [7.955, 2.457, 22.56], [4.427, 9.212, 19.172], [7.976, 7.546, 20.482], [6.212, 7.747, 24.514], [7.959, 1.206, 24.144], [4.461, 10.232, 22.757], [2.71, 3.866, 23.044], [9.668, 3.281, 20.842], [2.844, 3.692, 20.808], [9.642, 8.771, 20.866], [4.563, 6.123, 18.797], [6.21, 9.119, 23.042], [9.709, 9.122, 23.03], [6.485, 7.618, 16.579], [2.997, 4.733, 18.89], [6.094, 6.425, 20.753], [4.461, 6.452, 24.141], [2.704, 7.75, 24.511], [9.702, 2.502, 24.522], [7.956, 7.707, 22.551], [9.582, 4.776, 19.183], [2.513, 6.453, 20.099], [9.711, 5.312, 24.564], [4.459, 4.981, 22.751], [2.375, 2.436, 14.686], [9.71, 7.752, 24.501], [4.338, 7.504, 20.356], [4.457, 2.453, 22.561], [2.709, 9.118, 23.036], [9.308, 5.117, 17.159], [0.457, 1.032, 19.351], [7.863, 3.566, 19.027], [10.072, 9.578, 17.388], [7.802, 2.229, 20.462], [9.711, 0.058, 24.562], [6.21, 5.306, 24.565], [6.435, 8.926, 20.897], [3.507, 1.101, 18.441], [6.354, 10.067, 19.172], [2.705, 0.055, 24.565], [6.203, 3.608, 20.957], [7.96, 4.984, 22.749], [0.962, 7.706, 22.548], [6.207, 2.498, 24.515], [9.708, 3.869, 23.045], [6.444, 0.688, 17.497], [9.99, 6.156, 20.645], [3.328, 9.362, 14.752], [6.296, 0.526, 15.978], [8.804, 2.278, 15.667], [7.923, 6.532, 15.55], [2.896, 3.85, 17.111], [1.247, 1.425, 14.842], [0.665, 8.57, 17.696], [1.592, 0.838, 16.25], [2.892, 10.221, 19.564], [6.356, 9.483, 15.725], [1.537, 8.14, 16.498], [6.003, 1.105, 20.449], [8.034, 5.17, 16.314], [4.567, 7.356, 16.347], [9.66, 0.63, 18.269], [8.052, 3.918, 15.429], [9.292, 1.918, 17.239], [1.402, 0.298, 13.726], [3.178, 8.206, 15.942], [0.13, 7.331, 18.412], [10.318, 1.944, 14.724], [4.942, 1.189, 15.648], [7.437, 1.201, 15.219], [6.689, 5.332, 17.139]]}, "structure_after_r2SCAN": {"cell_angstrom": [10.5, 10.5, 30.0], "elements": "O Si O O O Si Si Si Si O O Si O O Si O O Si O O O Si O O O O O Si Si Si O O O O O Si O Si O Si O O O Si Si O O O Si Si O O Si O Si O O O O O O Si O O Si O O O O O O Si Hf O O Hf O Hf O Hf O O Hf O Hf O O O O O Hf Hf Hf O O Hf O O O Hf O Hf O Hf O O O O Hf Hf Hf Hf O Hf O O O Hf O O O O O Hf O Hf O O O O Hf O O O O Hf O O O O O Hf O O O P Al O O P P O Al O O O P O Al O O O Al O O O O O", "tags": "000101101000011110101101111000110100010111000001100111101000011001010111222211211122221111112221221122221111221112222112212122111112211121222211111111111111111111111111", "positions_angstrom": [[9.705, 2.914, 5.509], [5.353, 4.503, 6.92], [2.316, 9.972, 6.034], [6.175, 3.638, 10.795], [0.91, 6.389, 7.85], [9.267, 6.136, 12.029], [5.427, 10.382, 11.913], [0.956, 6.766, 6.251], [1.673, 7.041, 11.878], [6.154, 0.969, 8.116], [7.594, 1.298, 5.948], [10.492, 2.656, 8.66], [0.578, 3.699, 7.564], [7.724, 8.554, 10.492], [4.953, 2.621, 11.113], [1.608, 7.292, 10.268], [1.042, 10.376, 11.007], [9.18, 1.547, 6.286], [5.346, 10.075, 10.311], [6.654, 5.392, 6.541], [1.155, 3.655, 11.897], [3.071, 9.243, 13.605], [1.204, 1.643, 9.038], [3.716, 8.31, 21.483], [8.21, 7.226, 12.71], [5.597, 1.494, 12.082], [9.177, 4.514, 12.279], [7.882, 5.614, 7.546], [3.874, 9.891, 6.571], [2.011, 6.292, 9.036], [0.228, 6.629, 12.457], [6.419, 6.241, 10.204], [5.508, 2.968, 6.403], [2.686, 5.799, 12.138], [10.183, 0.298, 5.936], [0.75, 9.684, 6.5], [4.953, 0.424, 5.868], [7.766, 7.104, 9.813], [9.308, 1.839, 7.884], [2.465, 4.406, 11.336], [9.522, 0.307, 9.916], [3.729, 3.483, 11.682], [0.666, 5.363, 5.428], [6.073, 1.426, 6.55], [3.725, 6.947, 6.733], [9.153, 5.271, 6.702], [5.13, 4.514, 8.541], [2.241, 4.831, 9.756], [10.103, 3.331, 11.598], [10.303, 4.247, 6.243], [4.221, 5.457, 6.276], [9.909, 3.358, 9.987], [0.608, 0.159, 9.421], [9.224, 9.705, 12.376], [6.317, 4.717, 9.629], [3.804, 10.355, 8.135], [9.814, 1.809, 12.134], [2.442, 7.147, 5.797], [4.506, 8.368, 6.496], [0.769, 9.697, 8.133], [0.193, 8.203, 6.034], [7.941, 8.739, 12.098], [6.613, 9.512, 12.61], [7.91, 7.113, 8.197], [4.909, 0.551, 9.085], [2.151, 8.288, 12.723], [7.689, 4.542, 8.768], [4.365, 1.902, 9.781], [3.37, 6.848, 8.329], [4.044, 10.038, 12.628], [9.07, 6.35, 10.432], [9.992, 0.316, 11.494], [2.011, 5.855, 24.666], [2.003, 1.853, 23.098], [2.011, 4.378, 23.282], [5.509, 0.601, 24.678], [9.02, 5.495, 19.731], [1.925, 7.066, 20.966], [3.76, 4.704, 25.098], [2.11, 1.889, 20.951], [5.708, 3.003, 19.506], [2.027, 3.483, 19.603], [7.258, 3.264, 23.572], [7.261, -0.547, 25.105], [2.007, 0.598, 24.678], [9.007, 9.631, 23.284], [8.02, 7.75, 18.768], [9.276, -0.073, 19.948], [3.774, 0.506, 21.24], [2.611, 8.58, 19.336], [7.27, 4.423, 19.82], [5.409, 1.695, 20.998], [9.009, 5.854, 24.669], [5.506, 7.102, 23.091], [2.009, 9.633, 23.277], [4.155, 1.42, 17.078], [3.758, 1.895, 25.052], [9.004, 1.854, 23.092], [5.454, 8.676, 19.719], [9.037, 6.956, 21.035], [7.261, 7.144, 25.046], [9.008, 0.602, 24.676], [5.51, 9.629, 23.289], [3.759, 3.262, 23.576], [10.7, 2.72, 21.37], [3.867, 3.118, 21.344], [10.692, 8.187, 21.4], [5.593, 5.583, 19.299], [7.259, 8.516, 23.574], [10.758, 8.519, 23.562], [7.382, 7.05, 17.029], [4.033, 4.167, 19.407], [7.126, 5.844, 21.277], [5.51, 5.849, 24.673], [3.753, 7.147, 25.043], [10.751, 1.898, 25.054], [9.005, 7.104, 23.084], [10.607, 4.223, 19.671], [3.565, 5.872, 20.654], [10.76, 4.709, 25.096], [5.508, 4.378, 23.283], [3.216, 1.87, 15.134], [10.759, 7.149, 25.033], [5.383, 6.948, 20.874], [5.506, 1.85, 23.093], [3.758, 8.515, 23.568], [10.258, 4.564, 17.641], [1.41, 0.521, 19.849], [8.896, 2.999, 19.549], [11.031, 8.96, 17.979], [8.832, 1.659, 20.978], [10.76, -0.546, 25.094], [7.259, 4.702, 25.097], [7.491, 8.341, 21.405], [4.371, 0.484, 18.824], [7.395, 9.482, 19.662], [3.754, -0.548, 25.097], [7.257, 3.028, 21.491], [9.008, 4.381, 23.281], [2.011, 7.103, 23.08], [7.256, 1.895, 25.047], [10.757, 3.266, 23.577], [7.333, 0.066, 17.959], [11.021, 5.586, 21.153], [3.919, 8.432, 14.694], [7.175, -0.079, 16.437], [9.635, 1.736, 16.163], [8.853, 5.976, 16.019], [3.926, 3.269, 17.635], [2.019, 0.956, 15.352], [1.678, 8.0, 18.232], [2.349, 0.388, 16.772], [3.917, 9.653, 20.032], [7.324, 8.9, 16.132], [2.53, 7.693, 16.993], [7.022, 0.543, 20.922], [8.977, 4.635, 16.811], [5.451, 6.92, 16.724], [10.644, 0.061, 18.753], [8.927, 3.379, 15.946], [10.157, 1.279, 17.698], [2.02, -0.227, 14.325], [4.042, 7.645, 16.165], [1.221, 6.705, 18.907], [11.136, 1.575, 15.196], [5.766, 0.467, 16.116], [8.254, 0.693, 15.687], [7.655, 4.807, 17.67]]}, "run_times": ["melt and quench of 2 cells with the learned potential PET-MAD, 64 runs (168 atoms): 2,604 to 7,128 s each on 4 vCPUs (AMD EPYC, Intel Xeon).", "r²SCAN relaxation, 127 runs (168 atoms): 114 to 1,436 s each on 16 vCPUs (AMD EPYC, Intel Xeon).", "HSE06 single point, 4 runs (168 atoms): 409 to 771 s each on 16 vCPUs (AMD EPYC, Intel Xeon)."]}